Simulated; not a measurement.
{"material": "amorphous Lu₀.₇Hf₀.₃O₁.₆₅ on 4H-SiC", "family": "amorphous insulators on GaN and silicon carbide", "design": {"channel": "4H-SiC", "host": "Lu", "guest": "Hf", "share": 0.3, "nitrogen": 0}, "what": "one periodic stack of amorphous Lu₀.₇Hf₀.₃O₁.₆₅ and 4H-SiC(0001), with two interfaces", "formula": "Hf10Lu24C120H24O68Si120", "method": "Quenched from the melt with the learned potential PET-MAD, and partly relaxed in r²SCAN with the channel's inner planes held. The barriers use this stack's line-up, HSE06 edges for the channel, and dielectric-dependent PBE0 edges for the vibrating glass. The channel is two mirrored halves, whose backs are capped with hydrogen and face each other across a gap.", "check_against_measurements": {"summary": "Barriers for holes were compared with 18 photoemission values from three groups, mostly of simple oxides on GaN. A change of insulator within one group's values was 0.63 eV off, against 1.03 eV for predicting no change, but among the metal oxides alone it was hardly better than predicting no change. Barriers for electrons failed the same check (1.6 eV off, no better than no change), and oxynitrides, the interface's own dipole and the other properties are unchecked.", "properties": {"barrier for holes": {"bar": "missed, with an error in a change of 0.63 eV, where 0.5 was allowed and predicting no change gives 1.03", "least_change_taken_as_resolved": "0.65 eV"}}, "failed": {"barrier for electrons": "an error in a change of 1.63 eV, against a bar of 0.50 and 1.60 for predicting no change"}}, "known_limit": "Against 12 measured cases on GaN and SiC, ten of this method's conduction edges were within about 0.8 eV, as often high as low. MgO's was about 3 eV too low, and that of an oxide of Al and Ti 1.5 eV too high. So a change in the barrier for electrons between insulators was no better than predicting none.", "caveats": ["By our own rule, a cell is partly crystallised if its cations' strongest Bragg peak is over half a perfect crystal's. Glassy ones have 0.15 to 0.4 of it, and some lie between.", "The hybrid's gaps of these glasses can miss those of real films by about 2 eV either way. Silica's is 9.9 eV against a measured 8.9 (Afanas'ev and Stesmans, 2000), and MgO's barriers on GaN are 2.3 eV for holes and 0.1 for electrons, against a measured 1.2 and 2.8 (Supardan and colleagues, 2019)."], "quench_ps": 13.8, "partly_crystallised": false, "strongest_bragg_peak_of_the_cations": 0.486, "barriers_ev": {"electrons": 0.439, "holes": 2.216}, "r2scan_gap_at_one_k_point_ev": 2.657, "largest_force_left_ev_angstrom": 0.071, "structure_from_learned_potential": {"lattice_angstrom": [[9.228, 5.328, 0.0], [-9.228, 5.328, 0.0], [0.0, 0.0, 44.25]], "sites_fractional": [["Si", 0.9938, 0.4925, 0.6179], ["Si", 0.1627, 0.8351, 0.6208], ["Si", 0.9967, 0.0001, 0.6196], ["Si", 0.165, 0.3319, 0.6179], ["Si", 0.3251, 0.6618, 0.6194], ["Si", 0.3328, 0.1681, 0.6197], ["Si", 0.5023, 0.5027, 0.6186], ["Si", 0.658, 0.8294, 0.6199], ["Si", 0.496, 0.9987, 0.6211], ["Si", 0.666, 0.337, 0.6205], ["Si", 0.8324, 0.6693, 0.6185], ["Si", 0.8246, 0.1589, 0.6193], ["C", 0.1607, 0.6658, 0.6058], ["C", 0.3308, 0.9998, 0.6062], ["C", 0.1651, 0.165, 0.6052], ["C", 0.3326, 0.4994, 0.605], ["C", 0.4934, 0.8316, 0.6057], ["C", 0.4989, 0.3338, 0.6054], ["C", 0.6656, 0.6681, 0.6046], ["C", 0.8282, 0.9951, 0.6054], ["C", 0.6618, 0.1668, 0.6062], ["C", 0.8306, 0.5003, 0.605], ["C", 0.9991, 0.8353, 0.6053], ["C", 0.9954, 0.3268, 0.6045], ["Si", 0.1657, 0.6671, 0.5627], ["Si", 0.333, 0.9998, 0.5629], ["Si", 0.1663, 0.1661, 0.5624], ["Si", 0.3335, 0.5002, 0.5623], ["Si", 0.4988, 0.8333, 0.5628], ["Si", 0.4999, 0.3332, 0.5625], ["Si", 0.6665, 0.6672, 0.5622], ["Si", 0.8324, 0.9989, 0.5626], ["Si", 0.6655, 0.1667, 0.563], ["Si", 0.8325, 0.4998, 0.5623], ["Si", 0.0001, 0.8338, 0.5625], ["Si", 0.999, 0.3318, 0.5621], ["C", 0.1667, 0.5, 0.5483], ["C", 0.3333, 0.8333, 0.5483], ["C", 0.1667, 1.0, 0.5483], ["C", 0.3333, 0.3333, 0.5483], ["C", 0.5, 0.6667, 0.5483], ["C", 0.5, 0.1667, 0.5483], ["C", 0.6667, 0.5, 0.5483], ["C", 0.8333, 0.8333, 0.5483], ["C", 0.6667, 1.0, 0.5483], ["C", 0.8333, 0.3333, 0.5483], ["C", 0.0, 0.6667, 0.5483], ["C", 0.0, 0.1667, 0.5483], ["Si", 0.1667, 0.5, 0.5055], ["Si", 0.3333, 0.8333, 0.5055], ["Si", 0.1667, 1.0, 0.5055], ["Si", 0.3333, 0.3333, 0.5055], ["Si", 0.5, 0.6667, 0.5055], ["Si", 0.5, 0.1667, 0.5055], ["Si", 0.6667, 0.5, 0.5055], ["Si", 0.8333, 0.8333, 0.5055], ["Si", 0.6667, 1.0, 0.5055], ["Si", 0.8333, 0.3333, 0.5055], ["Si", 0.0, 0.6667, 0.5055], ["Si", 0.0, 0.1667, 0.5055], ["C", 0.1667, 0.6667, 0.4913], ["C", 0.3333, 0.0, 0.4913], ["C", 0.1667, 0.1667, 0.4913], ["C", 0.3333, 0.5, 0.4913], ["C", 0.5, 0.8333, 0.4913], ["C", 0.5, 0.3333, 0.4913], ["C", 0.6667, 0.6667, 0.4913], ["C", 0.8333, 0.0, 0.4913], ["C", 0.6667, 0.1667, 0.4913], ["C", 0.8333, 0.5, 0.4913], ["C", 0.0, 0.8333, 0.4913], ["C", 0.0, 0.3333, 0.4913], ["Si", 0.1667, 0.6667, 0.4486], ["Si", 0.3333, 0.0, 0.4486], ["Si", 0.1667, 0.1667, 0.4486], ["Si", 0.3333, 0.5, 0.4486], ["Si", 0.5, 0.8333, 0.4486], ["Si", 0.5, 0.3333, 0.4486], ["Si", 0.6667, 0.6667, 0.4486], ["Si", 0.8333, 0.0, 0.4486], ["Si", 0.6667, 0.1667, 0.4486], ["Si", 0.8333, 0.5, 0.4486], ["Si", 0.0, 0.8333, 0.4486], ["Si", 0.0, 0.3333, 0.4486], ["C", 1.0, 0.5, 0.4345], ["C", 0.1667, 0.8333, 0.4345], ["C", 0.0, 0.0, 0.4345], ["C", 0.1667, 0.3333, 0.4345], ["C", 0.3333, 0.6667, 0.4345], ["C", 0.3333, 0.1667, 0.4345], ["C", 0.5, 0.5, 0.4345], ["C", 0.6667, 0.8333, 0.4345], ["C", 0.5, 1.0, 0.4345], ["C", 0.6667, 0.3333, 0.4345], ["C", 0.8333, 0.6667, 0.4345], ["C", 0.8333, 0.1667, 0.4345], ["Si", 1.0, 0.5, 0.3917], ["Si", 0.1667, 0.8333, 0.3917], ["Si", 0.0, 0.0, 0.3917], ["Si", 0.1667, 0.3333, 0.3917], ["Si", 0.3333, 0.6667, 0.3917], ["Si", 0.3333, 0.1667, 0.3917], ["Si", 0.5, 0.5, 0.3917], ["Si", 0.6667, 0.8333, 0.3917], ["Si", 0.5, 1.0, 0.3917], ["Si", 0.6667, 0.3333, 0.3917], ["Si", 0.8333, 0.6667, 0.3917], ["Si", 0.8333, 0.1667, 0.3917], ["C", 0.1667, 0.6667, 0.3775], ["C", 0.3333, 0.0, 0.3775], ["C", 0.1667, 0.1667, 0.3775], ["C", 0.3333, 0.5, 0.3775], ["C", 0.5, 0.8333, 0.3775], ["C", 0.5, 0.3333, 0.3775], ["C", 0.6667, 0.6667, 0.3775], ["C", 0.8333, 0.0, 0.3775], ["C", 0.6667, 0.1667, 0.3775], ["C", 0.8333, 0.5, 0.3775], ["C", 0.0, 0.8333, 0.3775], ["C", 0.0, 0.3333, 0.3775], ["H", 0.1667, 0.6667, 0.3533], ["H", 0.3333, 0.0, 0.3533], ["H", 0.1667, 0.1667, 0.3533], ["H", 0.3333, 0.5, 0.3533], ["H", 0.5, 0.8333, 0.3533], ["H", 0.5, 0.3333, 0.3533], ["H", 0.6667, 0.6667, 0.3533], ["H", 0.8333, 0.0, 0.3533], ["H", 0.6667, 0.1667, 0.3533], ["H", 0.8333, 0.5, 0.3533], ["H", 0.0, 0.8333, 0.3533], ["H", 0.0, 0.3333, 0.3533], ["Si", 0.0008, 0.5079, 0.9992], ["Si", 0.1719, 0.8436, 0.0009], ["Si", 0.0008, 0.0062, 0.9993], ["Si", 0.1703, 0.3393, 0.0004], ["Si", 0.3272, 0.6661, 0.0001], ["Si", 0.3352, 0.1724, 0.9995], ["Si", 0.5043, 0.5076, 0.9999], ["Si", 0.668, 0.8366, 0.999], ["Si", 0.4997, 0.0019, 0.9994], ["Si", 0.6605, 0.334, 0.9993], ["Si", 0.8378, 0.6756, 0.9987], ["Si", 0.8342, 0.1757, 0.9997], ["C", 0.1652, 0.6717, 0.0147], ["C", 0.3384, 0.0078, 0.0146], ["C", 0.167, 0.1701, 0.0137], ["C", 0.3349, 0.5039, 0.0145], ["C", 0.4998, 0.8346, 0.013], ["C", 0.4996, 0.3383, 0.0144], ["C", 0.6714, 0.6738, 0.0138], ["C", 0.8331, 0.0055, 0.0131], ["C", 0.6658, 0.1696, 0.0137], ["C", 0.8309, 0.5034, 0.0126], ["C", 0.0017, 0.8403, 0.014], ["C", 0.0025, 0.3404, 0.0137], ["Si", 0.1661, 0.6671, 0.057], ["Si", 0.3346, 0.0016, 0.057], ["Si", 0.1667, 0.1669, 0.0567], ["Si", 0.3335, 0.5005, 0.0569], ["Si", 0.5001, 0.8335, 0.0564], ["Si", 0.4999, 0.334, 0.0569], ["Si", 0.6678, 0.668, 0.0567], ["Si", 0.8331, 0.0007, 0.0565], ["Si", 0.6663, 0.167, 0.0567], ["Si", 0.8327, 0.5007, 0.0562], ["Si", 1.0, 0.8345, 0.0567], ["Si", 0.0005, 0.3348, 0.0567], ["C", 0.1667, 0.5, 0.071], ["C", 0.3333, 0.8333, 0.071], ["C", 0.1667, 1.0, 0.071], ["C", 0.3333, 0.3333, 0.071], ["C", 0.5, 0.6667, 0.071], ["C", 0.5, 0.1667, 0.071], ["C", 0.6667, 0.5, 0.071], ["C", 0.8333, 0.8333, 0.071], ["C", 0.6667, 1.0, 0.071], ["C", 0.8333, 0.3333, 0.071], ["C", 0.0, 0.6667, 0.071], ["C", 0.0, 0.1667, 0.071], ["Si", 0.1667, 0.5, 0.1138], ["Si", 0.3333, 0.8333, 0.1138], ["Si", 0.1667, 1.0, 0.1138], ["Si", 0.3333, 0.3333, 0.1138], ["Si", 0.5, 0.6667, 0.1138], ["Si", 0.5, 0.1667, 0.1138], ["Si", 0.6667, 0.5, 0.1138], ["Si", 0.8333, 0.8333, 0.1138], ["Si", 0.6667, 1.0, 0.1138], ["Si", 0.8333, 0.3333, 0.1138], ["Si", 0.0, 0.6667, 0.1138], ["Si", 0.0, 0.1667, 0.1138], ["C", 0.1667, 0.6667, 0.1281], ["C", 0.3333, 0.0, 0.1281], ["C", 0.1667, 0.1667, 0.1281], ["C", 0.3333, 0.5, 0.1281], ["C", 0.5, 0.8333, 0.1281], ["C", 0.5, 0.3333, 0.1281], ["C", 0.6667, 0.6667, 0.1281], ["C", 0.8333, 0.0, 0.1281], ["C", 0.6667, 0.1667, 0.1281], ["C", 0.8333, 0.5, 0.1281], ["C", 0.0, 0.8333, 0.1281], ["C", 0.0, 0.3333, 0.1281], ["Si", 0.1667, 0.6667, 0.1707], ["Si", 0.3333, 0.0, 0.1707], ["Si", 0.1667, 0.1667, 0.1707], ["Si", 0.3333, 0.5, 0.1707], ["Si", 0.5, 0.8333, 0.1707], ["Si", 0.5, 0.3333, 0.1707], ["Si", 0.6667, 0.6667, 0.1707], ["Si", 0.8333, 0.0, 0.1707], ["Si", 0.6667, 0.1667, 0.1707], ["Si", 0.8333, 0.5, 0.1707], ["Si", 0.0, 0.8333, 0.1707], ["Si", 0.0, 0.3333, 0.1707], ["C", 1.0, 0.5, 0.1848], ["C", 0.1667, 0.8333, 0.1848], ["C", 0.0, 0.0, 0.1848], ["C", 0.1667, 0.3333, 0.1848], ["C", 0.3333, 0.6667, 0.1848], ["C", 0.3333, 0.1667, 0.1848], ["C", 0.5, 0.5, 0.1848], ["C", 0.6667, 0.8333, 0.1848], ["C", 0.5, 1.0, 0.1848], ["C", 0.6667, 0.3333, 0.1848], ["C", 0.8333, 0.6667, 0.1848], ["C", 0.8333, 0.1667, 0.1848], ["Si", 1.0, 0.5, 0.2276], ["Si", 0.1667, 0.8333, 0.2276], ["Si", 0.0, 0.0, 0.2276], ["Si", 0.1667, 0.3333, 0.2276], ["Si", 0.3333, 0.6667, 0.2276], ["Si", 0.3333, 0.1667, 0.2276], ["Si", 0.5, 0.5, 0.2276], ["Si", 0.6667, 0.8333, 0.2276], ["Si", 0.5, 1.0, 0.2276], ["Si", 0.6667, 0.3333, 0.2276], ["Si", 0.8333, 0.6667, 0.2276], ["Si", 0.8333, 0.1667, 0.2276], ["C", 0.1667, 0.6667, 0.2419], ["C", 0.3333, 0.0, 0.2419], ["C", 0.1667, 0.1667, 0.2419], ["C", 0.3333, 0.5, 0.2419], ["C", 0.5, 0.8333, 0.2419], ["C", 0.5, 0.3333, 0.2419], ["C", 0.6667, 0.6667, 0.2419], ["C", 0.8333, 0.0, 0.2419], ["C", 0.6667, 0.1667, 0.2419], ["C", 0.8333, 0.5, 0.2419], ["C", 0.0, 0.8333, 0.2419], ["C", 0.0, 0.3333, 0.2419], ["H", 0.1667, 0.6667, 0.266], ["H", 0.3333, 0.0, 0.266], ["H", 0.1667, 0.1667, 0.266], ["H", 0.3333, 0.5, 0.266], ["H", 0.5, 0.8333, 0.266], ["H", 0.5, 0.3333, 0.266], ["H", 0.6667, 0.6667, 0.266], ["H", 0.8333, 0.0, 0.266], ["H", 0.6667, 0.1667, 0.266], ["H", 0.8333, 0.5, 0.266], ["H", 0.0, 0.8333, 0.266], ["H", 0.0, 0.3333, 0.266], ["Lu", 0.5711, 0.7329, 0.75], ["O", 0.627, 0.9071, 0.7166], ["Lu", 0.4373, 0.8014, 0.6878], ["O", 0.2725, 0.0946, 0.7734], ["O", 0.7697, 0.5387, 0.8424], ["O", 0.3908, 0.5828, 0.9036], ["Hf", 0.1039, 0.9371, 0.8126], ["O", 0.3115, 0.6577, 0.9637], ["O", 0.6233, 0.1782, 0.7315], ["O", 0.1225, 0.5153, 0.7916], ["Lu", 0.3454, 0.4155, 0.6871], ["Lu", 0.0575, 0.1208, 0.7507], ["O", 0.0987, 0.805, 0.7787], ["O", 0.845, 0.1975, 0.9627], ["Hf", 0.4735, 0.1442, 0.9323], ["Hf", 0.1708, 0.0251, 0.6876], ["O", 0.9002, 0.1146, 0.716], ["O", 0.8619, 0.0234, 0.9109], ["O", 0.3972, 0.5947, 0.7159], ["Lu", 0.3911, 0.3159, 0.7555], ["O", 0.5613, 0.905, 0.893], ["Lu", 0.7575, 0.1121, 0.8832], ["O", 0.9472, 0.3113, 0.9065], ["Lu", 0.304, 0.909, 0.7537], ["O", 0.1731, 0.3346, 0.9628], ["O", 0.491, 0.9966, 0.6586], ["Hf", 0.2669, 0.835, 0.8681], ["O", 0.9889, 0.0145, 0.9614], ["O", 0.0101, 0.9195, 0.7184], ["O", 0.2089, 0.2106, 0.7109], ["Lu", 0.0582, 0.3032, 0.8119], ["O", 0.1681, 0.332, 0.6551], ["O", 0.894, 0.8337, 0.8309], ["O", 0.5116, 0.3752, 0.7104], ["O", 0.0722, 0.7406, 0.8449], ["O", 0.207, 0.3393, 0.7635], ["O", 0.7888, 0.8011, 0.7727], ["Lu", 0.3643, 0.4027, 0.9309], ["O", 0.9839, 0.4007, 0.8446], ["O", 0.6704, 0.8345, 0.9605], ["Lu", 0.9849, 0.2877, 0.6817], ["O", 0.8812, 0.5696, 0.9043], ["O", 0.3069, 0.6469, 0.656], ["O", 0.832, 0.6735, 0.6554], ["O", 0.3343, 0.1716, 0.6573], ["O", 0.6405, 0.8222, 0.6567], ["Lu", 0.8083, 0.908, 0.6899], ["O", 0.0309, 0.07, 0.8012], ["O", 0.2417, 0.0152, 0.8478], ["O", 0.897, 0.1698, 0.7754], ["O", 0.3747, 0.7413, 0.7684], ["Lu", 0.0714, 0.7108, 0.9329], ["O", 0.9832, 0.4674, 0.6542], ["Lu", 0.6949, 0.6143, 0.8058], ["Lu", 0.361, 0.6187, 0.809], ["O", 0.3427, 0.1813, 0.9626], ["O", 0.4123, 0.2598, 0.9061], ["O", 0.2409, 0.7483, 0.7177], ["Hf", 0.7948, 0.9529, 0.8072], ["O", 0.6479, 0.2053, 0.9063], ["O", 0.7108, 0.6985, 0.714], ["Hf", 0.839, 0.8421, 0.9316], ["O", 0.4978, 0.5273, 0.7785], ["Hf", 0.0013, 0.1981, 0.9354], ["Lu", 0.5395, 0.7254, 0.871], ["Lu", 0.8179, 0.3811, 0.9306], ["O", 0.0005, 0.0032, 0.6573], ["O", 0.3288, 0.0262, 0.7117], ["O", 0.0174, 0.8677, 0.905], ["O", 0.8109, 0.1408, 0.6557], ["Lu", 0.5265, 0.1785, 0.6901], ["O", 0.9953, 0.5179, 0.962], ["O", 0.8684, 0.569, 0.7099], ["O", 0.1832, 0.8614, 0.965], ["O", 0.8168, 0.0856, 0.8395], ["O", 0.8216, 0.5509, 0.7804], ["O", 0.1855, 0.6731, 0.897], ["O", 0.6421, 0.943, 0.7771], ["Lu", 0.1526, 0.4578, 0.8792], ["O", 0.5185, 0.5096, 0.6558], ["O", 0.855, 0.7002, 0.9613], ["O", 0.0548, 0.4534, 0.7121], ["Hf", 0.8761, 0.6939, 0.8715], ["O", 0.7256, 0.7289, 0.8937], ["Lu", 0.2107, 0.0924, 0.8903], ["Lu", 0.8995, 0.7141, 0.7468], ["Hf", 0.6941, 0.5368, 0.6873], ["O", 0.1609, 0.2616, 0.9028], ["O", 0.497, 0.995, 0.9615], ["Lu", 0.4755, 0.8019, 0.9365], ["O", 0.6419, 0.3138, 0.9622], ["O", 0.2558, 0.4328, 0.8385], ["O", 0.6056, 0.7482, 0.824], ["O", 0.1559, 0.8432, 0.6584], ["O", 0.6654, 0.3516, 0.6579], ["O", 0.5132, 0.5185, 0.9638], ["Hf", 0.734, 0.0896, 0.7445], ["Lu", 0.0639, 0.6331, 0.6867], ["O", 0.3626, 0.7501, 0.8452], ["Lu", 0.964, 0.5502, 0.8153], ["Lu", 0.2076, 0.5438, 0.7457], ["O", 0.3244, 0.9754, 0.9047]]}, "structure_after_r2scan": {"lattice_angstrom": [[9.228, 5.328, 0.0], [-9.228, 5.328, 0.0], [0.0, 0.0, 44.25]], "sites_fractional": [["Si", 0.9943, 0.49, 0.6183], ["Si", 0.1628, 0.832, 0.6206], ["Si", 0.9982, 0.999, 0.6195], ["Si", 0.1682, 0.3306, 0.6179], ["Si", 0.3257, 0.6602, 0.6196], ["Si", 0.3345, 0.1651, 0.6199], ["Si", 0.5054, 0.5004, 0.6191], ["Si", 0.6609, 0.8278, 0.6197], ["Si", 0.4967, 0.9944, 0.6212], ["Si", 0.6664, 0.3321, 0.6203], ["Si", 0.8326, 0.6682, 0.6189], ["Si", 0.8244, 0.1583, 0.6191], ["C", 0.1611, 0.6635, 0.6059], ["C", 0.3316, 0.9968, 0.6064], ["C", 0.167, 0.1634, 0.6053], ["C", 0.3351, 0.4988, 0.6054], ["C", 0.495, 0.8289, 0.6059], ["C", 0.4998, 0.3311, 0.6056], ["C", 0.6666, 0.6663, 0.6045], ["C", 0.8296, 0.9947, 0.6055], ["C", 0.6611, 0.1635, 0.6058], ["C", 0.8311, 0.4986, 0.6056], ["C", 0.9993, 0.8334, 0.6054], ["C", 0.9974, 0.3257, 0.6047], ["Si", 0.1656, 0.6666, 0.5628], ["Si", 0.3332, 0.9993, 0.5631], ["Si", 0.1667, 0.1657, 0.5625], ["Si", 0.3341, 0.5002, 0.5625], ["Si", 0.499, 0.8327, 0.5629], ["Si", 0.5, 0.3326, 0.5627], ["Si", 0.6666, 0.6668, 0.5623], ["Si", 0.8327, 0.9987, 0.5627], ["Si", 0.6651, 0.166, 0.5628], ["Si", 0.8325, 0.4996, 0.5626], ["Si", 1.0, 0.8334, 0.5626], ["Si", 0.9993, 0.3315, 0.5623], ["C", 0.1667, 0.5, 0.5483], ["C", 0.3333, 0.8333, 0.5483], ["C", 0.1667, 1.0, 0.5483], ["C", 0.3333, 0.3333, 0.5483], ["C", 0.5, 0.6667, 0.5483], ["C", 0.5, 0.1667, 0.5483], ["C", 0.6667, 0.5, 0.5483], ["C", 0.8333, 0.8333, 0.5483], ["C", 0.6667, 1.0, 0.5483], ["C", 0.8333, 0.3333, 0.5483], ["C", 0.0, 0.6667, 0.5483], ["C", 0.0, 0.1667, 0.5483], ["Si", 0.1667, 0.5, 0.5055], ["Si", 0.3333, 0.8333, 0.5055], ["Si", 0.1667, 1.0, 0.5055], ["Si", 0.3333, 0.3333, 0.5055], ["Si", 0.5, 0.6667, 0.5055], ["Si", 0.5, 0.1667, 0.5055], ["Si", 0.6667, 0.5, 0.5055], ["Si", 0.8333, 0.8333, 0.5055], ["Si", 0.6667, 1.0, 0.5055], ["Si", 0.8333, 0.3333, 0.5055], ["Si", 0.0, 0.6667, 0.5055], ["Si", 0.0, 0.1667, 0.5055], ["C", 0.1667, 0.6667, 0.4913], ["C", 0.3333, 0.0, 0.4913], ["C", 0.1667, 0.1667, 0.4913], ["C", 0.3333, 0.5, 0.4913], ["C", 0.5, 0.8333, 0.4913], ["C", 0.5, 0.3333, 0.4913], ["C", 0.6667, 0.6667, 0.4913], ["C", 0.8333, 0.0, 0.4913], ["C", 0.6667, 0.1667, 0.4913], ["C", 0.8333, 0.5, 0.4913], ["C", 0.0, 0.8333, 0.4913], ["C", 0.0, 0.3333, 0.4913], ["Si", 0.1667, 0.6667, 0.4486], ["Si", 0.3333, 0.0, 0.4486], ["Si", 0.1667, 0.1667, 0.4486], ["Si", 0.3333, 0.5, 0.4486], ["Si", 0.5, 0.8333, 0.4486], ["Si", 0.5, 0.3333, 0.4486], ["Si", 0.6667, 0.6667, 0.4486], ["Si", 0.8333, 0.0, 0.4486], ["Si", 0.6667, 0.1667, 0.4486], ["Si", 0.8333, 0.5, 0.4486], ["Si", 0.0, 0.8333, 0.4486], ["Si", 0.0, 0.3333, 0.4486], ["C", 1.0, 0.5, 0.4345], ["C", 0.1667, 0.8333, 0.4345], ["C", 0.0, 0.0, 0.4345], ["C", 0.1667, 0.3333, 0.4345], ["C", 0.3333, 0.6667, 0.4345], ["C", 0.3333, 0.1667, 0.4345], ["C", 0.5, 0.5, 0.4345], ["C", 0.6667, 0.8333, 0.4345], ["C", 0.5, 1.0, 0.4345], ["C", 0.6667, 0.3333, 0.4345], ["C", 0.8333, 0.6667, 0.4345], ["C", 0.8333, 0.1667, 0.4345], ["Si", 1.0, 0.5, 0.3917], ["Si", 0.1667, 0.8333, 0.3917], ["Si", 0.0, 0.0, 0.3917], ["Si", 0.1667, 0.3333, 0.3917], ["Si", 0.3333, 0.6667, 0.3917], ["Si", 0.3333, 0.1667, 0.3917], ["Si", 0.5, 0.5, 0.3917], ["Si", 0.6667, 0.8333, 0.3917], ["Si", 0.5, 1.0, 0.3917], ["Si", 0.6667, 0.3333, 0.3917], ["Si", 0.8333, 0.6667, 0.3917], ["Si", 0.8333, 0.1667, 0.3917], ["C", 0.1667, 0.6667, 0.3775], ["C", 0.3333, 0.0, 0.3775], ["C", 0.1667, 0.1667, 0.3775], ["C", 0.3333, 0.5, 0.3775], ["C", 0.5, 0.8333, 0.3775], ["C", 0.5, 0.3333, 0.3775], ["C", 0.6667, 0.6667, 0.3775], ["C", 0.8333, 0.0, 0.3775], ["C", 0.6667, 0.1667, 0.3775], ["C", 0.8333, 0.5, 0.3775], ["C", 0.0, 0.8333, 0.3775], ["C", 0.0, 0.3333, 0.3775], ["H", 0.1667, 0.6667, 0.3533], ["H", 0.3333, 0.0, 0.3533], ["H", 0.1667, 0.1667, 0.3533], ["H", 0.3333, 0.5, 0.3533], ["H", 0.5, 0.8333, 0.3533], ["H", 0.5, 0.3333, 0.3533], ["H", 0.6667, 0.6667, 0.3533], ["H", 0.8333, 0.0, 0.3533], ["H", 0.6667, 0.1667, 0.3533], ["H", 0.8333, 0.5, 0.3533], ["H", 0.0, 0.8333, 0.3533], ["H", 0.0, 0.3333, 0.3533], ["Si", 0.0027, 0.5046, 0.0002], ["Si", 0.1699, 0.8412, 0.0011], ["Si", 0.0011, 0.0017, 0.9999], ["Si", 0.1708, 0.3362, 0.0], ["Si", 0.3288, 0.6675, 0.9996], ["Si", 0.3378, 0.1696, 0.9995], ["Si", 0.5041, 0.5051, 0.9996], ["Si", 0.6689, 0.8332, 0.9985], ["Si", 0.5018, 0.9995, 0.0005], ["Si", 0.6638, 0.3325, 0.9992], ["Si", 0.8365, 0.6708, 0.9995], ["Si", 0.8371, 0.1731, 0.9996], ["C", 0.1665, 0.6706, 0.0147], ["C", 0.3387, 0.0048, 0.0146], ["C", 0.1688, 0.1676, 0.0134], ["C", 0.3348, 0.5032, 0.0136], ["C", 0.5015, 0.8325, 0.0132], ["C", 0.5016, 0.3365, 0.0141], ["C", 0.6704, 0.6703, 0.0139], ["C", 0.8338, 0.0028, 0.0129], ["C", 0.6683, 0.1681, 0.0136], ["C", 0.8324, 0.5005, 0.013], ["C", 0.0007, 0.8367, 0.0146], ["C", 0.004, 0.3375, 0.014], ["Si", 0.1665, 0.667, 0.057], ["Si", 0.3346, 0.0011, 0.057], ["Si", 0.1671, 0.1665, 0.0566], ["Si", 0.3333, 0.5005, 0.0565], ["Si", 0.5003, 0.8327, 0.0565], ["Si", 0.5004, 0.3338, 0.0566], ["Si", 0.6674, 0.6675, 0.0566], ["Si", 0.8329, 0.0001, 0.0563], ["Si", 0.6668, 0.1668, 0.0566], ["Si", 0.8326, 0.5, 0.0563], ["Si", 0.9997, 0.8339, 0.0569], ["Si", 0.0009, 0.3342, 0.0567], ["C", 0.1667, 0.5, 0.071], ["C", 0.3333, 0.8333, 0.071], ["C", 0.1667, 1.0, 0.071], ["C", 0.3333, 0.3333, 0.071], ["C", 0.5, 0.6667, 0.071], ["C", 0.5, 0.1667, 0.071], ["C", 0.6667, 0.5, 0.071], ["C", 0.8333, 0.8333, 0.071], ["C", 0.6667, 1.0, 0.071], ["C", 0.8333, 0.3333, 0.071], ["C", 0.0, 0.6667, 0.071], ["C", 0.0, 0.1667, 0.071], ["Si", 0.1667, 0.5, 0.1138], ["Si", 0.3333, 0.8333, 0.1138], ["Si", 0.1667, 1.0, 0.1138], ["Si", 0.3333, 0.3333, 0.1138], ["Si", 0.5, 0.6667, 0.1138], ["Si", 0.5, 0.1667, 0.1138], ["Si", 0.6667, 0.5, 0.1138], ["Si", 0.8333, 0.8333, 0.1138], ["Si", 0.6667, 1.0, 0.1138], ["Si", 0.8333, 0.3333, 0.1138], ["Si", 0.0, 0.6667, 0.1138], ["Si", 0.0, 0.1667, 0.1138], ["C", 0.1667, 0.6667, 0.1281], ["C", 0.3333, 0.0, 0.1281], ["C", 0.1667, 0.1667, 0.1281], ["C", 0.3333, 0.5, 0.1281], ["C", 0.5, 0.8333, 0.1281], ["C", 0.5, 0.3333, 0.1281], ["C", 0.6667, 0.6667, 0.1281], ["C", 0.8333, 0.0, 0.1281], ["C", 0.6667, 0.1667, 0.1281], ["C", 0.8333, 0.5, 0.1281], ["C", 0.0, 0.8333, 0.1281], ["C", 0.0, 0.3333, 0.1281], ["Si", 0.1667, 0.6667, 0.1707], ["Si", 0.3333, 0.0, 0.1707], ["Si", 0.1667, 0.1667, 0.1707], ["Si", 0.3333, 0.5, 0.1707], ["Si", 0.5, 0.8333, 0.1707], ["Si", 0.5, 0.3333, 0.1707], ["Si", 0.6667, 0.6667, 0.1707], ["Si", 0.8333, 0.0, 0.1707], ["Si", 0.6667, 0.1667, 0.1707], ["Si", 0.8333, 0.5, 0.1707], ["Si", 0.0, 0.8333, 0.1707], ["Si", 0.0, 0.3333, 0.1707], ["C", 1.0, 0.5, 0.1848], ["C", 0.1667, 0.8333, 0.1848], ["C", 0.0, 0.0, 0.1848], ["C", 0.1667, 0.3333, 0.1848], ["C", 0.3333, 0.6667, 0.1848], ["C", 0.3333, 0.1667, 0.1848], ["C", 0.5, 0.5, 0.1848], ["C", 0.6667, 0.8333, 0.1848], ["C", 0.5, 1.0, 0.1848], ["C", 0.6667, 0.3333, 0.1848], ["C", 0.8333, 0.6667, 0.1848], ["C", 0.8333, 0.1667, 0.1848], ["Si", 1.0, 0.5, 0.2276], ["Si", 0.1667, 0.8333, 0.2276], ["Si", 0.0, 0.0, 0.2276], ["Si", 0.1667, 0.3333, 0.2276], ["Si", 0.3333, 0.6667, 0.2276], ["Si", 0.3333, 0.1667, 0.2276], ["Si", 0.5, 0.5, 0.2276], ["Si", 0.6667, 0.8333, 0.2276], ["Si", 0.5, 1.0, 0.2276], ["Si", 0.6667, 0.3333, 0.2276], ["Si", 0.8333, 0.6667, 0.2276], ["Si", 0.8333, 0.1667, 0.2276], ["C", 0.1667, 0.6667, 0.2419], ["C", 0.3333, 0.0, 0.2419], ["C", 0.1667, 0.1667, 0.2419], ["C", 0.3333, 0.5, 0.2419], ["C", 0.5, 0.8333, 0.2419], ["C", 0.5, 0.3333, 0.2419], ["C", 0.6667, 0.6667, 0.2419], ["C", 0.8333, 0.0, 0.2419], ["C", 0.6667, 0.1667, 0.2419], ["C", 0.8333, 0.5, 0.2419], ["C", 0.0, 0.8333, 0.2419], ["C", 0.0, 0.3333, 0.2419], ["H", 0.1667, 0.6667, 0.266], ["H", 0.3333, 0.0, 0.266], ["H", 0.1667, 0.1667, 0.266], ["H", 0.3333, 0.5, 0.266], ["H", 0.5, 0.8333, 0.266], ["H", 0.5, 0.3333, 0.266], ["H", 0.6667, 0.6667, 0.266], ["H", 0.8333, 0.0, 0.266], ["H", 0.6667, 0.1667, 0.266], ["H", 0.8333, 0.5, 0.266], ["H", 0.0, 0.8333, 0.266], ["H", 0.0, 0.3333, 0.266], ["Lu", 0.5951, 0.709, 0.7517], ["O", 0.6442, 0.8818, 0.7185], ["Lu", 0.4646, 0.7891, 0.6877], ["O", 0.3206, 0.0901, 0.778], ["O", 0.8071, 0.5317, 0.8438], ["O", 0.3988, 0.5299, 0.8986], ["Hf", 0.1581, 0.9534, 0.8087], ["O", 0.3158, 0.6739, 0.9626], ["O", 0.5806, 0.1036, 0.7355], ["O", 0.1473, 0.4972, 0.7934], ["Lu", 0.3558, 0.4015, 0.6869], ["Lu", 0.0598, 0.1274, 0.7473], ["O", 0.1351, 0.8028, 0.7785], ["O", 0.854, 0.194, 0.9624], ["Hf", 0.4901, 0.1403, 0.9328], ["Hf", 0.1709, 0.013, 0.687], ["O", 0.8989, 0.0999, 0.7133], ["O", 0.8502, 0.0045, 0.9114], ["O", 0.4179, 0.58, 0.7161], ["Lu", 0.4031, 0.2933, 0.7541], ["O", 0.5546, 0.8835, 0.8867], ["Lu", 0.7773, 0.107, 0.8805], ["O", 0.9638, 0.3003, 0.9056], ["Lu", 0.3507, 0.9154, 0.7523], ["O", 0.1733, 0.3265, 0.9624], ["O", 0.4918, 0.9854, 0.6589], ["Hf", 0.3169, 0.8151, 0.8693], ["O", 0.9906, 0.0044, 0.9619], ["O", 0.0149, 0.9122, 0.719], ["O", 0.2177, 0.2013, 0.7106], ["Lu", 0.0436, 0.2657, 0.8114], ["O", 0.1773, 0.3297, 0.6551], ["O", 0.9601, 0.8442, 0.8345], ["O", 0.5296, 0.3583, 0.7101], ["O", 0.1091, 0.7107, 0.8527], ["O", 0.2309, 0.3315, 0.7633], ["O", 0.8004, 0.749, 0.7767], ["Lu", 0.3664, 0.3715, 0.9318], ["O", 0.9869, 0.3717, 0.8448], ["O", 0.6703, 0.8296, 0.9601], ["Lu", 0.9902, 0.2784, 0.6803], ["O", 0.9242, 0.5688, 0.9061], ["O", 0.3063, 0.6492, 0.6566], ["O", 0.8303, 0.6773, 0.6561], ["O", 0.339, 0.1651, 0.6578], ["O", 0.6484, 0.8194, 0.6568], ["Lu", 0.8176, 0.882, 0.6902], ["O", 0.0378, 0.0453, 0.7942], ["O", 0.28, 0.9936, 0.8464], ["O", 0.9221, 0.2065, 0.768], ["O", 0.4096, 0.7146, 0.7714], ["Lu", 0.1162, 0.7009, 0.9341], ["O", 0.986, 0.4648, 0.6547], ["Lu", 0.7078, 0.5584, 0.8052], ["Lu", 0.3661, 0.5567, 0.8089], ["O", 0.3523, 0.1778, 0.9623], ["O", 0.4246, 0.2407, 0.9047], ["O", 0.2765, 0.7459, 0.719], ["Hf", 0.8196, 0.8993, 0.812], ["O", 0.6636, 0.1866, 0.9075], ["O", 0.7277, 0.6768, 0.7157], ["Hf", 0.8521, 0.8285, 0.9319], ["O", 0.5141, 0.4893, 0.7795], ["Hf", 0.0051, 0.1788, 0.9352], ["Lu", 0.5578, 0.694, 0.8724], ["Lu", 0.8366, 0.372, 0.9312], ["O", 0.0039, 0.0029, 0.6574], ["O", 0.3247, 0.0162, 0.7122], ["O", 0.0349, 0.8641, 0.9064], ["O", 0.808, 0.1451, 0.6554], ["Lu", 0.524, 0.1595, 0.69], ["O", 0.0038, 0.5119, 0.9631], ["O", 0.8994, 0.566, 0.7083], ["O", 0.1753, 0.8597, 0.9653], ["O", 0.844, 0.0625, 0.8374], ["O", 0.8604, 0.5291, 0.7809], ["O", 0.2458, 0.6683, 0.9012], ["O", 0.7023, 0.9273, 0.7776], ["Lu", 0.1759, 0.4331, 0.8775], ["O", 0.5269, 0.5045, 0.6561], ["O", 0.8469, 0.6877, 0.9624], ["O", 0.0915, 0.4487, 0.7099], ["Hf", 0.9151, 0.6897, 0.8728], ["O", 0.749, 0.7112, 0.8942], ["Lu", 0.2271, 0.0645, 0.8884], ["Lu", 0.9302, 0.6998, 0.7482], ["Hf", 0.7163, 0.5241, 0.6874], ["O", 0.1635, 0.225, 0.9035], ["O", 0.5034, 0.9923, 0.9626], ["Lu", 0.4851, 0.8157, 0.9353], ["O", 0.6528, 0.3128, 0.9616], ["O", 0.2442, 0.3669, 0.837], ["O", 0.6398, 0.7068, 0.8273], ["O", 0.1561, 0.8375, 0.6585], ["O", 0.6679, 0.3389, 0.6581], ["O", 0.5086, 0.5121, 0.9634], ["Hf", 0.7435, 0.07, 0.7456], ["Lu", 0.104, 0.6316, 0.6859], ["O", 0.3658, 0.6815, 0.8461], ["Lu", 0.0024, 0.5444, 0.8182], ["Lu", 0.2297, 0.5348, 0.7466], ["O", 0.3436, 0.9536, 0.9073]]}, "definitions": "The barrier for holes is the channel's valence edge less the insulator's, and that for electrons is the insulator's conduction edge less the channel's. By our own rule, the glass's valence edge passes over one filled level for every 20 anions, which in oxides usually puts it 0.2 to 0.7 eV under the highest, and with nitrogen can put it further. Its conduction edge passes over up to as many empty levels that are spread over fewer than ten atoms.", "run_times": ["r²SCAN and HSE06 on the channel's crystal (8 atoms): 8 s on 16 vCPUs (Intel Xeon).", "melt, quench and vibrations of the glass with PET-MAD, 6 runs (98 atoms): 1,496 to 2,487 s each on 4 vCPUs (AMD EPYC, Intel Xeon).", "r²SCAN relaxation of the glass in the DFT code, 6 runs (98 atoms): 164 to 827 s each on 16 vCPUs (AMD EPYC, Intel Xeon).", "levels of the glass in the DFT code, once with HSE06 and twice with dielectric-dependent PBE0, 6 runs (98 atoms): 479 to 1,295 s each on 16 vCPUs (AMD EPYC, Intel Xeon).", "melt and quench of the insulator on the channel with PET-MAD, 10 runs (270 atoms): 1,225 to 4,466 s each on 16 vCPUs (AMD EPYC, Intel Xeon).", "r²SCAN relaxation of the stack in the DFT code, 10 runs (366 atoms): 213 to 1,420 s each on 16 vCPUs (AMD EPYC, Intel Xeon)."]}